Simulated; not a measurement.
{"material": "Ti2ReB2", "space_group": "P4/mbm (127)", "method": "Plane-wave PAW DFT in our DFT code, on a perfect, fully ordered crystal, which may really be disordered, or stable only at another pressure or temperature. The main method, r²SCAN, relaxed it at 0 K within its space group, and searched its primitive cell for a lower electronic or magnetic state. Its Fermi surface is in r²SCAN, PBEsol, LAK (the meta-GGA of Lebeda, Aschebrock and Kümmel), HSE06 and r²SCAN with spin–orbit coupling, all from that structure and any moments, with no further search. Spin–orbit coupling is left out unless it's named. The interpolated bands were cut into sheets at a row of energies, for a thermal mean at 295 K, and Chambers's formula was summed over the electrons' semiclassical orbits on them, without magnetic breakdown. Except in any section on phonons, the scattering isn't calculated. Every state is assumed to have either the same mean free path λ or the same relaxation time, whose size then cancels from the weak-field Hall coefficient. In r²SCAN the sheets are the program's coarser ones, since the run with the usual ones failed. The Hall tensors for assumed scattering in r²SCAN, at 295 K, and any bands' parts of them, come instead from further runs, in which our own code summed the weak-field limit of Chambers's formula over the sheets' triangles, with no orbits. Those sheets were cut at the usual accuracy, though in r²SCAN without the program's optional refinement.", "definitions": "The Hall tensor R is that of E = (R B) × J, and is negative for electrons. Its mean is a third of its trace. The Hall density is 1/|eR|, from that mean, and counts the carriers only for a single round pocket. ρλ is the resistivity times an equal path, and its mean is that of the mean conductivity. The Hall mobility is the size of the mean R over the mean resistivity, so in an anisotropic metal it mixes directions. It's left out where the anisotropy is extreme, or puts it above the mobility for every choice of axes. The ballistic conductance is per area of the named plane. x lies along a, y in the plane of a and b, and z at right angles to both.", "tests": "Our tests, as shares of a Hall tensor's largest component (or of 0.5e-10 m³/C, if that is more), for assumed scattering: in the main method, finer meshes and sheets moved about 4,000 metals' tensors at 0 K by a median 0.3%, about one in 100 by over 10%, and the worst by 56%. Our own sum over the triangles stands in for the orbits where the usual sheets failed, where ρλ differs over tenfold between directions, or where the tensors at 0 and 295 K lie very far apart. In PBEsol, VASP with BoltzTraP2 repeated 131 cells of up to 8 atoms within a median 2.5% for equal paths and 5% for equal times, though a tenth were over about 20% off, and the worst 73%. The finer settings moved the mean transverse magnetoresistance at 100 T nm by a median 0.3% of itself and up to 20%, where it's over 0.001%. HSE06's k-mesh is twice as coarse as the others', and neither it nor the phonons' meshes were tested.", "lab_check": "Our Hall coefficients missed their lab check, which was fixed beforehand for equal paths. In 15 nonmagnetic compounds at room temperature, two of them silicides and none an aluminide, the main method's differed from the measured ones by a median 59%, with one sign wrong, and 5 of 14 elements' signs were wrong too. For equal times the compounds' differed by 57%, with no sign wrong. With the phonons' own scattering they differed by 39%, with no sign wrong, in the 14 that gave a value. Most of the measurements are of films or were read off figures, and three doubtful ones were left out. Other studies of three of our worst misses, which we looked for only afterwards, differ from those used by up to tenfold and lie nearer to ours, so these figures may overstate our errors up to twofold.", "doubts": ["Some of these results are doubtful; see the notes after them."], "with_the_phonons'_scattering": "Its phonons weren't calculated, so its stability is unchecked too.", "Hall_coefficient_at_295_K_for_assumed_scattering_1e-10_m3_C": {"r²SCAN": {"equal_mean_free_paths": {"field along a": -0.162, "field along c": 3.94, "mean": 1.21}, "equal_relaxation_times": {"field along a": 0.875, "field along c": 1.9, "mean": 1.22}}, "PBEsol": {"equal_mean_free_paths": {"field along a": -0.1, "field along c": 3.39, "mean": 1.06}, "equal_relaxation_times": {"field along a": 0.992, "field along c": 1.55, "mean": 1.18}}, "LAK": {"equal_mean_free_paths": {"field along a": -0.072, "field along c": 4.59, "mean": 1.48}, "equal_relaxation_times": {"field along a": 0.423, "field along c": 2.15, "mean": 1.0}}, "HSE06": {"equal_mean_free_paths": {"field along a": 0.717, "field along c": 5.92, "mean": 2.45}, "equal_relaxation_times": {"field along a": 0.584, "field along c": 2.86, "mean": 1.34}}, "r²SCAN with spin–orbit coupling": {"equal_mean_free_paths": {"field along a": 0.246, "field along c": 5.46, "mean": 1.98}, "equal_relaxation_times": {"field along a": 1.24, "field along c": 1.68, "mean": 1.39}}}, "its_mean_for_equal_paths": {"sign": "All 5 methods with a value have it positive, though they share that assumption.", "range_across_methods_1e-10_m3_C": 1.39, "as_percent_of_their_mean_size": 85.0}, "from_that_mean": {"r²SCAN": {"sign": "as of holes", "Hall_density_1e22_per_cm3": 5.18, "Hall_density_per_atom": 0.576, "Hall_mobility_for_each_nm_of_path_cm2_V_s": 0.655}, "PBEsol": {"sign": "as of holes", "Hall_density_1e22_per_cm3": 5.87, "Hall_density_per_atom": 0.652, "Hall_mobility_for_each_nm_of_path_cm2_V_s": 0.59}, "LAK": {"sign": "as of holes", "Hall_density_1e22_per_cm3": 4.21, "Hall_density_per_atom": 0.468, "Hall_mobility_for_each_nm_of_path_cm2_V_s": 0.79}, "HSE06": {"sign": "as of holes", "Hall_density_1e22_per_cm3": 2.55, "Hall_density_per_atom": 0.283, "Hall_mobility_for_each_nm_of_path_cm2_V_s": 1.25}, "r²SCAN with spin–orbit coupling": {"sign": "as of holes", "Hall_density_1e22_per_cm3": 3.15, "Hall_density_per_atom": 0.35, "Hall_mobility_for_each_nm_of_path_cm2_V_s": 1.04}}, "by_band_in_r²SCAN_for_equal_paths": {"about": "The bands near the Fermi level, upwards in energy, but for those with next to no part. Two that a screw axis sticks together on a face of the zone count as one.", "bands": [{"percent_of_the_conductivity": 9.0, "part_of_the_mean_Hall_coefficient_1e-10_m3_C": 3.14}, {"percent_of_the_conductivity": 91.0, "part_of_the_mean_Hall_coefficient_1e-10_m3_C": -1.93}]}, "magnetoresistance": {"about": "The rise of the resistivity in a field, in % and to no finer than 0.001, for equal paths. It depends only on the field times the path. A mean is over fields and currents along x, y and z. These values have no lab check.", "transverse_mean": {"r²SCAN": {"100 T nm": 1.3, "1000 T nm": 39.0}, "PBEsol": {"100 T nm": 1.4, "1000 T nm": 39.0}, "LAK": {"100 T nm": 1.3, "1000 T nm": 39.0}, "HSE06": {"100 T nm": 1.3, "1000 T nm": 38.0}, "r²SCAN with spin–orbit coupling": {"100 T nm": 1.2, "1000 T nm": 37.0}}, "longitudinal_mean": {"r²SCAN": {"100 T nm": 0.57, "1000 T nm": 6.4}, "PBEsol": {"100 T nm": 0.65, "1000 T nm": 7.2}, "LAK": {"100 T nm": 0.52, "1000 T nm": 5.9}, "HSE06": {"100 T nm": 0.54, "1000 T nm": 5.7}, "r²SCAN with spin–orbit coupling": {"100 T nm": 0.38, "1000 T nm": 4.6}}, "in_r²SCAN_at_100_T_nm": {"field along x": {"current along x": 0.81, "current along y": 2.1, "current along z": 1.0}, "field along y": {"current along x": 2.1, "current along y": 0.81, "current along z": 1.0}, "field along z": {"current along x": 0.79, "current along y": 0.79, "current along z": 0.081}}}, "Fermi_surface": {"r²SCAN": {"rho_lambda_1e-16_ohm_m2": {"along a": 29.2, "along c": 10.6, "mean": 18.4}, "mean_speed_1e5_m_s": 5.84, "ballistic_conductance_1e15_S_m2": {"(001)": 0.599, "(100)": 0.326, "(110)": 0.308, "(101)": 0.538, "(111)": 0.494}}, "PBEsol": {"rho_lambda_1e-16_ohm_m2": {"along a": 28.9, "along c": 10.3, "mean": 18.0}, "mean_speed_1e5_m_s": 5.67, "ballistic_conductance_1e15_S_m2": {"(001)": 0.613, "(100)": 0.33, "(110)": 0.312, "(101)": 0.551, "(111)": 0.506}}, "LAK": {"rho_lambda_1e-16_ohm_m2": {"along a": 29.2, "along c": 10.9, "mean": 18.8}, "mean_speed_1e5_m_s": 5.87, "ballistic_conductance_1e15_S_m2": {"(001)": 0.585, "(100)": 0.325, "(110)": 0.308, "(101)": 0.525, "(111)": 0.482}}, "HSE06": {"rho_lambda_1e-16_ohm_m2": {"along a": 31.6, "along c": 11.2, "mean": 19.7}, "mean_speed_1e5_m_s": 6.82, "ballistic_conductance_1e15_S_m2": {"(001)": 0.567, "(100)": 0.306, "(110)": 0.289, "(101)": 0.507, "(111)": 0.465}}, "r²SCAN with spin–orbit coupling": {"rho_lambda_1e-16_ohm_m2": {"along a": 30.0, "along c": 11.0, "mean": 19.1}, "mean_speed_1e5_m_s": 5.64, "ballistic_conductance_1e15_S_m2": {"(001)": 0.579, "(100)": 0.318, "(110)": 0.301, "(101)": 0.519, "(111)": 0.476}}}, "at_0_K": {"Hall_coefficient_1e-10_m3_C": {"r²SCAN": {"equal_mean_free_paths": {"field along a": -0.464, "field along c": 4.09, "mean": 1.05}, "equal_relaxation_times": {"field along a": 0.592, "field along c": 1.95, "mean": 1.05}}}, "largest_change_of_a_component_with_finer_meshes_and_sheets_in_r²SCAN": {"equal_mean_free_paths": {"1e-10_m3_C": 0.004, "percent_of_the_largest_component": 0.1}, "equal_relaxation_times": {"1e-10_m3_C": 0.007, "percent_of_the_largest_component": 0.3}}}, "copper_calculated_likewise": {"Hall_coefficient_at_295_K_1e-10_m3_C": {"with_the_phonons'_scattering": {"r²SCAN": -0.399, "PBEsol": -0.389, "RPBE": -0.477}, "equal_mean_free_paths": {"r²SCAN": -0.357, "PBEsol": -0.358, "LAK": -0.35, "HSE06": -0.375}, "equal_relaxation_times": {"r²SCAN": -0.452, "PBEsol": -0.453, "LAK": -0.444, "HSE06": -0.472}}, "transverse_magnetoresistance_at_100_T_nm_percent": {"r²SCAN": 0.027, "PBEsol": 0.027, "LAK": 0.027, "HSE06": 0.028}}, "structure_in_r²SCAN": {"conventional_cell": {"lengths_A": [5.9264, 5.9264, 3.1666], "angles_deg": [90.0, 90.0, 90.0]}, "primitive_vectors_A": [[5.9264, 0.0, 0.0], [0.0, 5.9264, 0.0], [0.0, 0.0, 3.1666]], "fractional_sites": [["Ti", 0.1804, 0.6804, 0.0], ["Ti", 0.8196, 0.3196, 0.0], ["Ti", 0.3196, 0.1804, 0.0], ["Ti", 0.6804, 0.8196, 0.0], ["Re", 0.0, 0.0, 0.5], ["Re", 0.5, 0.5, 0.5], ["B", 0.3916, 0.8916, 0.5], ["B", 0.6084, 0.1084, 0.5], ["B", 0.1084, 0.3916, 0.5], ["B", 0.8916, 0.6084, 0.5]]}, "notes_on_the_results": {"doubts": ["In HSE06 the program warned of a possible lower state, with a gap or unpaired spins, though true metals can get that warning too. None was searched for.", "For a field along at least one axis, the Hall coefficient's sign depends on the scattering.", "In r²SCAN its bands' parts of the mean Hall coefficient for equal paths nearly cancel, so unequal scattering could change even its sign.", "In r²SCAN its ρλ differs 2.8-fold between directions, so a polycrystal's Hall coefficient can lie far from this mean."]}, "run_times": ["r²SCAN relaxation of the crystal, with a search for lower electronic states, in our DFT code (10 atoms): 75 s on 32 vCPUs (Intel Xeon).", "r²SCAN Fermi sheets at 295 K, with their orbits in a magnetic field, in our DFT code, in which at least one calculation stopped for want of memory: 61 s on 16 vCPUs (AMD EPYC 9755).", "r²SCAN Fermi sheets at 295 K, with their orbits in a magnetic field, in our DFT code (10 atoms): 26 s on 16 vCPUs (Intel Xeon).", "r²SCAN Fermi sheets at 0 K, with their orbits in a magnetic field, in our DFT code, 2 runs (10 atoms): 26 to 34 s each on 16 vCPUs (AMD EPYC, Intel Xeon).", "PBEsol Fermi sheets at 295 K, with their orbits in a magnetic field, in our DFT code (10 atoms): 238 s on 16 vCPUs (Intel Xeon).", "LAK Fermi sheets at 295 K, with their orbits in a magnetic field, in our DFT code (10 atoms): 88 s on 16 vCPUs (AMD EPYC).", "HSE06 Fermi sheets at 295 K, with their orbits in a magnetic field, in our DFT code (10 atoms): 339 s on 16 vCPUs (Intel Xeon).", "r²SCAN with spin–orbit coupling Fermi sheets at 295 K, with their orbits in a magnetic field, in our DFT code (10 atoms): 101 s on 16 vCPUs (AMD EPYC).", "r²SCAN Fermi sheets at 295 K, for the sum over their triangles, in our DFT code (10 atoms): 15 s on 16 vCPUs (AMD EPYC)."]}